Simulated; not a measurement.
{"material": "amorphous SiO₂/largely crystalline HfO₂ with an oxide layer of 50% Ga and 50% In, at 10.9×10¹⁴ cations/cm²", "family": "thinner and thicker dipole layers between amorphous silica and largely crystalline hafnia", "design": {"dopant": "In", "codopant": "Ga", "share": 50, "cations": 12}, "added_cations_1e14_per_cm2": {"Ga": 5.44, "In": 5.44}, "method": "Learned potentials made this structure. NEP89 quenched the two films, and PET-MAD relaxed them, and then, with every mass set to 25 u, melted the middle of the stack at 5000 K, held it at 3200 K for 4.5 ps, cooled it to 1400 K in 9 ps and then to 100 K, and relaxed it. r²SCAN at 500 eV (PAW, Γ point, dipole correction) then relaxed it for up to 12 steps, towards 0.12 eV/Å. Atoms tagged 0 stayed where the potentials put them, and those tagged 2 moved as one body. The undoped stacks' and crystalline oxides' values were calculated beforehand in the DFT code, with the same PAW files. A threshold shift is the vacuum step of a blank, which is the same stack with a layer of HfO₂, less this stack's. The blank's layer has as many cations as this one. What HSE06 adds to the blank is taken from a blank with eight. No cell was tested for whether bonds still join the silica to the hafnia.", "check_against_measurements": "At this dose the method failed its check. With La, Al and Y, mean shifts from the blank were 0.37 V off, where predicting no shift gives 0.29, though the three came out in the measured order. From the stack with no layer, which wasn't the check's zero, they were 0.20 V off. The measured values were interpolated or scaled from other doses, and the other elements and quantities are unchecked at this one. No measured shift was compared for Ga. No measured shift was compared for In.", "limits": "There is no silicon channel, gate metal or fixed charge, and the layer was put at the interface by hand. The potentials have no explicit long-range electrostatics. PET-MAD's energies favour large dipoles more than r²SCAN's do, so it probably exaggerates differences between layers. The slab's free faces can set its gap. The melt's height is fixed by an assumed volume for each oxide, which the added thickness mostly repeats.", "note": "This is one small glass. Its step scatters from glass to glass by 0.6 to 1.2 V, depending on the layer, so only the mean of many is a prediction. A state's shares are as the DFT code divides it among the atoms, and another division would give other shares.", "zero_of_the_shifts": "The blank only adds HfO₂ to HfO₂, which should shift nothing, yet its vacuum step lies 0.41 ± 0.05 V from that of the stack with no layer, for an unknown cause. So the zero of these shifts is unsure by about that much, and those from the blank were mostly more negative than the measured ones. This layer's mean shift is negative from the blank and positive from the stack with no layer, so the calculation doesn't show which way it moves a threshold.", "threshold_shift_of_all_cells_V": {"mean": -0.045, "standard_error": 0.074, "cells": 126, "mean_from_the_stack_with_no_layer": 0.359}, "r2SCAN": {"vacuum_step_hafnia_less_silica_eV": -1.529, "slab_gap_eV": 1.916, "highest_filled_state_shares": {"O": 0.94, "Si": 0.01, "Hf": 0.01, "Ga": 0.03, "In": 0.02}, "lowest_empty_state_shares": {"O": 0.51, "Si": 0.01, "Hf": 0.03, "Ga": 0.04, "In": 0.41}, "threshold_shift_V": 0.293, "largest_force_left_eV_per_angstrom": 0.108, "dopants": {"Ga": {"effective_coordination_number": 3.92, "oxygen_bond_angstrom": 1.858, "share_of_its_oxygens_on_Si": 0.25, "share_of_its_oxygens_on_Hf": 0.45}, "In": {"effective_coordination_number": 4.29, "oxygen_bond_angstrom": 2.106, "share_of_its_oxygens_on_Si": 0.24, "share_of_its_oxygens_on_Hf": 0.48}}, "Si_O_Si_bridges": 43, "oxygens_on_one_Si": 10, "O_O_bonds": 0}, "structure_from_the_learned_potentials": {"cell_angstrom": [10.5, 10.5, 30.0], "elements": "O Si O O Si Si O O O O O Si O Si O Si O O Si O O O O Si Si O Si O Si O Si O O O Si Si O O Si O O O Si O Si O Si Si Si O O O Si Si O O O Si O O O O O O O Si O O O O O O O O O Hf Hf O O O O O O O O Hf O O O O O O O Hf O O O O O O Hf Hf O O O O Hf O Hf Hf O O O Hf Hf O O O O Hf O O O Hf O Hf O O O Hf Hf Hf O Hf O Hf O Hf Hf Hf Hf O O Hf O O Ga O In Ga In O In O O O Ga O Ga In O Ga O O O O O In O O O O In Ga", "tags": "100000110010011000101101101111001010101110010001001100001110001000001010212211122222122112221212211112211111122111121221112122222222221111221111111111111111111111111111111111", "positions_angstrom": [[8.364, 9.383, 9.64], [5.124, 1.172, 6.244], [5.323, 3.706, 8.582], [8.865, 1.651, 5.947], [7.66, 2.62, 6.466], [10.136, 1.412, 6.917], [6.144, 9.811, 11.111], [5.197, 1.198, 12.648], [8.237, 4.099, 6.213], [4.528, 6.225, 8.588], [0.467, 3.951, 14.604], [8.641, 9.618, 8.073], [7.549, 8.554, 5.222], [2.914, 5.903, 16.183], [2.784, 3.381, 12.465], [0.167, 6.698, 8.608], [8.772, 8.165, 7.372], [3.753, 8.69, 9.049], [2.954, 10.04, 9.454], [9.89, 0.076, 7.795], [9.65, 4.188, 10.103], [5.758, 4.826, 17.471], [0.75, 8.021, 7.812], [9.035, 8.893, 12.774], [1.24, 9.627, 11.93], [2.434, 0.303, 8.107], [7.205, 8.724, 10.584], [7.942, 8.059, 11.872], [2.21, 3.917, 11.033], [3.371, 4.385, 10.021], [5.025, 7.752, 8.632], [9.002, 6.321, 5.403], [6.163, 1.811, 10.297], [10.246, 2.674, 7.945], [9.675, 1.181, 11.914], [6.013, 2.256, 8.778], [0.068, 8.576, 12.266], [3.163, 4.462, 7.184], [10.323, 2.806, 9.594], [1.219, 5.134, 11.446], [3.876, 0.477, 10.434], [3.552, 1.296, 5.863], [1.809, 5.321, 6.882], [2.501, 9.349, 12.952], [9.44, 5.14, 6.432], [1.423, 5.681, 8.435], [2.34, 0.419, 6.498], [10.154, 5.406, 11.078], [8.935, 7.883, 5.763], [7.305, 10.165, 7.349], [1.708, 9.562, 10.38], [9.228, 2.409, 12.804], [4.047, 4.688, 8.576], [1.264, 8.144, 6.262], [5.156, 1.198, 7.882], [0.493, 4.634, 6.162], [6.274, 7.749, 9.683], [5.35, 0.694, 11.13], [9.593, 1.546, 10.324], [9.471, 5.82, 7.909], [0.996, 1.225, 6.092], [10.416, 8.448, 5.359], [9.294, 5.394, 12.444], [2.024, 6.709, 6.016], [6.22, 2.295, 5.754], [6.49, 9.203, 6.301], [7.465, 2.416, 8.07], [5.609, 8.139, 7.156], [10.193, 6.781, 10.156], [2.268, 9.375, 5.975], [1.356, 2.814, 10.167], [5.518, 10.246, 5.566], [4.404, 5.035, 24.728], [7.893, 10.313, 19.177], [6.888, 10.284, 22.96], [8.363, 3.284, 24.347], [9.422, 6.81, 20.68], [5.997, 8.601, 17.414], [0.473, 6.874, 19.337], [1.638, 3.281, 22.962], [4.406, 8.533, 24.725], [6.885, 3.285, 22.965], [9.611, 3.293, 22.76], [4.406, 1.534, 24.725], [8.032, 6.47, 15.998], [5.773, 5.035, 23.255], [4.364, 10.286, 22.768], [0.544, 10.336, 19.092], [4.06, 9.834, 15.183], [1.638, 6.781, 22.964], [1.964, 1.529, 24.775], [9.658, 1.536, 24.714], [8.244, 1.531, 21.02], [0.525, 5.032, 23.247], [8.228, 5.106, 20.763], [7.218, 8.536, 24.776], [1.963, 5.029, 24.777], [0.268, 1.522, 21.029], [5.265, 10.41, 19.101], [5.48, 1.478, 21.179], [1.412, 1.729, 19.188], [0.528, 8.53, 23.244], [4.36, 6.786, 22.769], [5.56, 4.688, 21.102], [5.565, 8.766, 21.142], [8.017, 6.806, 18.857], [6.805, 1.494, 19.622], [1.75, 6.584, 15.269], [4.548, 10.039, 17.128], [0.528, 1.53, 23.244], [7.219, 1.533, 24.775], [0.189, 3.329, 19.246], [8.366, 3.516, 15.208], [9.463, 10.256, 20.643], [4.011, 3.358, 20.657], [1.964, 8.532, 24.775], [0.666, 2.008, 17.178], [6.887, 6.784, 22.965], [1.641, 10.282, 22.959], [1.389, 5.036, 19.201], [10.198, 8.328, 17.268], [2.718, 3.394, 18.92], [9.657, 5.037, 24.721], [9.29, 3.331, 20.688], [9.658, 8.533, 24.716], [8.364, 6.782, 24.348], [4.358, 3.29, 22.77], [9.611, 6.785, 22.76], [7.216, 5.034, 24.778], [3.109, 3.28, 24.354], [8.365, 10.283, 24.345], [5.776, 1.534, 23.253], [9.614, 10.285, 22.76], [3.111, 10.28, 24.351], [2.86, 8.942, 17.506], [6.61, 4.961, 19.384], [2.963, 1.404, 20.539], [6.72, 8.511, 19.424], [3.11, 6.78, 24.354], [5.776, 8.535, 23.253], [4.106, 10.226, 20.748], [5.497, 6.775, 19.576], [0.263, 5.031, 21.106], [1.409, 8.562, 18.837], [0.252, 8.632, 21.099], [3.155, 4.293, 15.728], [9.73, 9.471, 15.833], [0.712, 0.646, 12.238], [6.11, 6.658, 16.488], [9.231, 6.734, 17.302], [4.323, 3.139, 17.261], [5.639, 1.488, 16.566], [7.426, 1.705, 15.574], [3.026, 8.479, 20.272], [5.315, 3.015, 19.163], [4.207, 6.815, 15.745], [1.76, 0.975, 16.17], [8.714, 10.442, 12.322], [2.196, 3.568, 14.18], [2.472, 8.452, 15.041], [7.853, 3.19, 19.1], [9.379, 4.001, 13.609], [3.109, 1.134, 17.507], [1.038, 9.956, 15.462], [2.541, 1.833, 14.741], [8.972, 8.711, 14.353], [3.028, 5.295, 20.568], [10.043, 3.574, 16.488], [8.256, 8.478, 20.826], [2.57, 5.921, 17.764], [8.869, 0.527, 16.192], [10.294, 5.232, 17.594], [3.563, 0.552, 13.542], [4.048, 6.861, 20.758]]}, "structure_after_r2SCAN": {"cell_angstrom": [10.5, 10.5, 30.0], "elements": "O Si O O Si Si O O O O O Si O Si O Si O O Si O O O O Si Si O Si O Si O Si O O O Si Si O O Si O O O Si O Si O Si Si Si O O O Si Si O O O Si O O O O O O O Si O O O O O O O O O Hf Hf O O O O O O O O Hf O O O O O O O Hf O O O O O O Hf Hf O O O O Hf O Hf Hf O O O Hf Hf O O O O Hf O O O Hf O Hf O O O Hf Hf Hf O Hf O Hf O Hf Hf Hf Hf O O Hf O O Ga O In Ga In O In O O O Ga O Ga In O Ga O O O O O In O O O O In Ga", "tags": "100000110010011000101101101111001010101110010001001100001110001000001010212211122222122112221212211112211111122111121221112122222222221111221111111111111111111111111111111111", "positions_angstrom": [[8.344, 9.403, 9.638], [5.124, 1.172, 6.244], [5.323, 3.706, 8.582], [8.865, 1.651, 5.947], [7.66, 2.62, 6.466], [10.136, 1.412, 6.917], [6.091, 9.824, 11.078], [5.171, 1.251, 12.647], [8.237, 4.099, 6.213], [4.528, 6.225, 8.588], [0.199, 4.087, 14.504], [8.641, 9.618, 8.073], [7.549, 8.554, 5.222], [2.614, 6.202, 15.922], [2.678, 3.334, 12.416], [0.167, 6.698, 8.608], [8.772, 8.165, 7.372], [3.753, 8.69, 9.049], [2.937, 10.036, 9.444], [9.89, 0.076, 7.795], [9.609, 4.223, 10.058], [5.426, 5.113, 17.178], [0.75, 8.021, 7.812], [8.938, 8.947, 12.711], [1.118, 9.736, 11.81], [2.434, 0.303, 8.107], [7.164, 8.75, 10.553], [7.875, 8.073, 11.834], [2.142, 3.91, 10.977], [3.329, 4.383, 10.004], [5.025, 7.752, 8.632], [9.002, 6.321, 5.403], [6.139, 1.817, 10.297], [10.246, 2.674, 7.945], [9.518, 1.25, 11.85], [6.013, 2.256, 8.778], [-0.026, 8.675, 12.197], [3.163, 4.462, 7.184], [10.255, 2.826, 9.568], [1.142, 5.103, 11.456], [3.825, 0.49, 10.46], [3.552, 1.296, 5.863], [1.809, 5.321, 6.882], [2.409, 9.563, 12.787], [9.44, 5.14, 6.432], [1.423, 5.681, 8.435], [2.34, 0.419, 6.498], [10.092, 5.439, 11.04], [8.935, 7.883, 5.763], [7.305, 10.165, 7.349], [1.615, 9.609, 10.28], [9.049, 2.481, 12.722], [4.047, 4.688, 8.576], [1.264, 8.144, 6.262], [5.156, 1.198, 7.882], [0.493, 4.634, 6.162], [6.264, 7.745, 9.672], [5.32, 0.712, 11.139], [9.453, 1.6, 10.262], [9.471, 5.82, 7.909], [0.996, 1.225, 6.092], [10.416, 8.448, 5.359], [9.156, 5.489, 12.337], [2.024, 6.709, 6.016], [6.22, 2.295, 5.754], [6.49, 9.203, 6.301], [7.465, 2.416, 8.07], [5.609, 8.139, 7.156], [10.196, 6.816, 10.143], [2.268, 9.375, 5.975], [1.288, 2.808, 10.133], [5.518, 10.246, 5.566], [4.064, 5.313, 24.402], [7.619, 10.585, 18.854], [6.548, 10.562, 22.635], [8.023, 3.562, 24.022], [9.098, 7.086, 20.355], [5.727, 8.866, 17.104], [0.187, 7.136, 19.069], [1.298, 3.559, 22.636], [4.066, 8.811, 24.399], [6.545, 3.563, 22.639], [9.271, 3.57, 22.434], [4.066, 1.812, 24.4], [7.732, 6.603, 15.711], [5.433, 5.313, 22.929], [4.024, 10.564, 22.442], [0.271, 10.593, 18.809], [3.83, 10.162, 14.929], [1.298, 7.059, 22.638], [1.624, 1.807, 24.45], [9.318, 1.814, 24.388], [7.927, 1.814, 20.685], [0.185, 5.309, 22.921], [7.91, 5.38, 20.442], [6.878, 8.813, 24.45], [1.623, 5.306, 24.451], [-0.055, 1.811, 20.718], [5.009, 10.664, 18.809], [5.179, 1.75, 20.852], [1.119, 1.987, 18.908], [0.188, 8.808, 22.919], [4.02, 7.064, 22.444], [5.251, 4.954, 20.774], [5.246, 9.046, 20.828], [7.722, 7.088, 18.538], [6.508, 1.768, 19.284], [1.468, 6.862, 14.984], [4.285, 10.313, 16.841], [0.188, 1.808, 22.918], [6.879, 1.811, 24.449], [-0.135, 3.586, 18.901], [8.044, 3.663, 14.997], [9.154, 10.529, 20.316], [3.709, 3.632, 20.343], [1.624, 8.81, 24.45], [0.355, 2.18, 16.928], [6.547, 7.062, 22.64], [1.301, 10.559, 22.633], [1.076, 5.305, 18.892], [9.922, 8.575, 17.047], [2.406, 3.672, 18.608], [9.317, 5.314, 24.395], [8.976, 3.609, 20.361], [9.318, 8.81, 24.39], [8.024, 7.06, 24.023], [4.018, 3.567, 22.444], [9.271, 7.063, 22.434], [6.876, 5.312, 24.452], [2.769, 3.558, 24.028], [8.024, 10.56, 24.02], [5.436, 1.811, 22.928], [9.274, 10.562, 22.434], [2.771, 10.558, 24.026], [2.569, 9.223, 17.199], [6.301, 5.243, 19.065], [2.661, 1.694, 20.26], [6.416, 8.798, 19.12], [2.77, 7.058, 24.028], [5.436, 8.812, 22.928], [3.803, 10.515, 20.431], [5.194, 7.057, 19.277], [-0.063, 5.281, 20.78], [1.108, 8.813, 18.522], [-0.076, 8.904, 20.785], [2.897, 4.597, 15.501], [9.505, 9.749, 15.64], [0.572, 0.75, 12.125], [5.824, 6.929, 16.179], [8.939, 6.981, 16.976], [4.033, 3.389, 16.967], [5.361, 1.729, 16.316], [7.065, 1.84, 15.164], [2.727, 8.758, 19.96], [5.015, 3.282, 18.849], [3.911, 7.111, 15.468], [1.511, 1.17, 15.979], [8.59, 10.496, 12.27], [1.926, 3.779, 14.066], [2.279, 8.72, 14.806], [7.565, 3.472, 18.75], [9.139, 4.106, 13.493], [2.831, 1.373, 17.331], [0.781, 10.205, 15.195], [2.368, 2.093, 14.66], [8.823, 8.763, 14.276], [2.723, 5.57, 20.26], [9.648, 3.73, 16.38], [7.939, 8.754, 20.513], [2.261, 6.262, 17.499], [8.528, 0.747, 15.898], [10.008, 5.496, 17.294], [3.296, 0.92, 13.294], [3.726, 7.144, 20.434]]}, "run_times": ["melt and quench of 2 cells with the learned potential PET-MAD, 64 runs (174 atoms): 2,272 to 5,808 s each on 4 vCPUs (AMD EPYC, Intel Xeon).", "r²SCAN relaxation, 127 runs (174 atoms): 98 to 1,355 s each on 16 vCPUs (AMD EPYC, Intel Xeon).", "HSE06 single point, 4 runs (174 atoms): 565 to 763 s each on 16 vCPUs (AMD EPYC)."]}